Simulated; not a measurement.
{"formula": "TiTe5", "space_group": "Cmcm", "property": "one free layer's structure and bands, and the energy to peel it off the crystal", "method": {"name": "r²SCAN+rVV10", "program": "dft", "known_error": "In our tests its exfoliation energies lay within the wide scatter of measurements for three crystals and 35% under the one measurement for a fourth, and of gapless layers only graphene has been compared, whose work function it put 0.3 eV too low."}, "notes": ["The layer's values leave out spin–orbit coupling.", "The shortest contact between the crystal's layers is Te–Te.", "The layer was relaxed with about 14 Å of vacuum between its images, keeping its symmetry, and wasn't tested for distortions or unstable vibrations. Its cell is converged to about 0.3% by its stress, with any steps made between relaxations in fixed cells.", "The space group and the ground state are the bulk crystal's, as are the sizes of the errors in the later notes, though their warnings about the method hold for the layer too."], "caution": "Some of these results are doubtful; see the notes after them.", "structure": {"free_layer": {"layer_group_in_its_standard_setting": "pmmn", "cell": {"a": 3.903, "b": 13.666, "gamma": 90.0}, "columns": ["element", "x", "y", "height_Å"], "atoms": [["Ti", 0.75, 0.25, -0.921], ["Ti", 0.25, 0.75, 0.921], ["Te", 0.25, 0.1509, -2.524], ["Te", 0.25, 0.3491, -2.524], ["Te", 0.75, 0.75, -1.207], ["Te", 0.25, 0.5684, -0.572], ["Te", 0.25, 0.9316, -0.572], ["Te", 0.75, 0.0684, 0.572], ["Te", 0.75, 0.4316, 0.572], ["Te", 0.25, 0.25, 1.207], ["Te", 0.75, 0.6509, 2.524], ["Te", 0.75, 0.8491, 2.524]], "relaxed_in": "r²SCAN+rVV10"}, "bulk_crystal": {"cell": {"a": 3.903, "b": 14.422, "c": 13.619}, "sites": [["Ti", "4c", 0, 0.1863, 0.25], ["Te", "4c", 0, 0.8339, 0.25], ["Te", "8f", 0, 0.2901, 0.0683], ["Te", "8f", 0, 0.4247, 0.6504]], "relaxed_in": "r²SCAN+rVV10", "starting_structure": "a calculated one, made by putting other elements into a structure from the Materials Project or the Crystallography Open Database and relaxing it with the learned potential PET-OMat"}}, "values": {"exfoliation_energy_meV_per_Å2": 17.5, "exfoliation_energy_meV_per_atom": 77, "layer_band_gap_eV": 0.0, "layer_states_at_fermi_level_per_eV_per_atom": 0.07, "layer_band_overlap_eV": 0.1, "layer_work_function_eV": 4.43, "layer_magnetic_order": "none", "layer_thickness_between_outermost_nuclei_Å": 5.05, "layer_strain_when_freed_percent": {"least": 0.0, "greatest": 0.3}, "layer_spacing_in_the_crystal_Å": 7.21, "shortest_contact_between_layers_Å": 4.22}, "ground_state": {"method": "r²SCAN+rVV10", "program": "dft", "energy_above_hull_meV_per_atom": 5, "magnetic_order": "none"}, "notes_on_the_results": {"notes": ["The layer's bands overlap only slightly, and the method makes gaps too narrow, so the real layer may have one.", "The remaining notes are on the crystal's structure and ground state.", "The ground state's bands, in r²SCAN+rVV10, touch or overlap only slightly, and that functional can close a real gap."]}, "run_times": {"this_property": ["r²SCAN+rVV10 single point, 10 runs (12 atoms): from 20 s (56 k-points, cell with vacuum) to 62 s (504 k-points) on 16 vCPUs, summing to 5.6 min.", "r²SCAN+rVV10 relaxation in a fixed cell, 4 runs (12 atoms, 56 k-points, cell with vacuum): from 22 s (4 steps) to 34 s (6 steps) on 16 vCPUs (AMD EPYC), summing to 2.0 min.", "r²SCAN+rVV10 single point with band energies, 3 runs (12 atoms, 56 k-points, cell with vacuum): from 26 s (bands at 39 k-points) to 38 s (bands at 74 k-points) on 16 vCPUs (AMD EPYC), summing to 93 s.", "Together these used 2.4 vCPU-hours."]}}